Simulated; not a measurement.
{"formula": "CsUTiTe5", "space_group": "Pmma", "property": "magnetic ground state among collinear orders", "method": {"name": "r²SCAN+rVV10", "program": "dft", "known_error": "On compounds of Ce, Yb and the actinides in our tests, it told rightly whether a magnet has a net moment or is an antiferromagnet in 29 of 41, and gave moments to 30 of 43 that have no magnetic order."}, "notes": ["The moments are spins alone, and a site's is that within a sphere whose radius is about 0.4 of its atom's shortest bond.", "A label such as Te1 counts that element's sites, in the structure's order.", "The values with spin–orbit coupling rest on a further run, with no atom moved and the spins started along c. All the others leave it out. A small change in an actinide's spin doesn't show that the coupling matters little.", "A partly filled 5f shell has several states in r²SCAN, and a calculation can end in one that is up to 0.1 eV per atom above the lowest, with another gap and another ranking of the magnetic orders. In our tests, r²SCAN's volumes for metals with moments on uranium ran from 4% too small to 7% too large.", "The moments on uranium are the spins alone, without the orbital moment, which opposes the spin and is usually as large or larger. The real moments on uranium, and their order, may be quite different, and in many such metals they vanish.", "DFT can miss strong correlation in the 5f bands of uranium, so the real states at the Fermi level may be quite different.", "r²SCAN+rVV10 can give a metal moments that are too large, or that the real one lacks, and can choose the wrong order."], "caution": "Some of these results are doubtful; see the notes after them.", "values": {"magnetic_order": "antiferromagnetic", "kind_of_order_is_decided_in_this_method": false, "net_moment_μB_per_formula_unit": 0.0, "site_moments_μB": {"U": [2.28, -2.28], "Ti": [0.26, -0.26], "Te1": [0.07, -0.07], "Te2": [0.07, -0.07], "Te3": [0.08, -0.08]}, "with_spin_orbit": {"sizes_of_spin_moments_μB": {"U": 2.07, "Ti": 0.29}}, "without_it_on_the_same_k_points": {"sizes_of_spin_moments_μB": {"U": 2.25, "Ti": 0.27}}, "list_of_orders": [{"order": "the ground state's order (spins opposed in none of the U–U pairs at 4.75 Å, none at 6.11 Å, none at 7.52 Å and all at 8.40 Å)", "energy_meV_per_magnetic_atom": -1.6}, {"order": "parallel spins", "energy_meV_per_magnetic_atom": 0}, {"order": "spins opposed in all of the U–U pairs at 4.75 Å, none at 6.11 Å, none at 7.52 Å and all at 8.40 Å", "energy_meV_per_magnetic_atom": 11.6}, {"order": "spins opposed in all of the U–U pairs at 4.75 Å, none at 6.11 Å, none at 7.52 Å and none at 8.40 Å", "energy_meV_per_magnetic_atom": 18.2}, {"order": "spins opposed in half of the U–U pairs at 4.75 Å, all at 6.11 Å, half at 7.52 Å and all at 8.40 Å", "energy_meV_per_magnetic_atom": 79}]}, "structure": {"cell": {"a": 6.144, "b": 8.395, "c": 10.434}, "sites": [["Cs", "2e", 0.25, 0, 0.2148], ["U", "2f", 0.25, 0.5, 0.6692], ["Ti", "2b", 0, 0.5, 0], ["Te", "2f", 0.25, 0.5, 0.2219], ["Te", "4h", 0, 0.2479, 0.5], ["Te", "4k", 0.25, 0.2576, 0.8917]], "relaxed_in": "r²SCAN+rVV10", "starting_structure": "a calculated one from the Materials Project"}, "ground_state": {"method": "r²SCAN+rVV10", "program": "dft", "energy_above_hull_meV_per_atom": 0}, "notes_on_the_results": {"notes": ["By their coarse meshes of k-points, the list's energies can be several meV off.", "The magnetic order is undecided, since the lowest states are too close to rank with confidence. One of them has a net moment of 2.3 μB per formula unit, and the values are for another. Spins are parallel out to 7.56 Å, and opposed in all of the U–U pairs at 8.39 Å and in all at 9.61 Å. The spins form alternating (010) layers, 8.4 Å apart. The pairs that Te bridges at over 140° are Ti–Te–U at 5.76 Å (144°), all parallel.", "This is the lowest state found from 12 collinear starts. The list's distances and energies, per U, are from rougher runs with fewer k-points, on the structure relaxed from parallel spins. With the two compared states relaxed and with the full k-points, this state lies 0.9 meV per U below parallel spins. The list leaves out further states, from +59 up."]}}